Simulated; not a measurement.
{"formula": "SrGe2P2", "space_group": "R-3m", "property": "lattice thermal conductivity", "of": {"temperature_K": 300}, "method": {"name": "the phonons' Boltzmann equation with three-phonon, four-phonon and isotope scattering but none by electrons, and wave-like tunnelling between branches, on forces from r²SCAN+rVV10", "program": "The DFT code, phono3py 4.13 and FourPhonon 1.3, with our own scripts for the force constants", "known_error": "In our test of r²SCAN+rVV10 near 300 K on 14 crystals of layers or chains, and none of molecules, it was typically a factor of 1.4 from the measured value, and mostly too high. None of those was a metal or a magnet, or held hydrogen."}, "notes": ["The crystal is taken as perfectly ordered, and any mixing of its elements on one kind of site, as in a solid solution, would usually lower the conductivity, and greatly if their masses differ widely.", "The conductivity is a mean over directions, for the perfect lattice as it is at 0 K, whether or not that survives to this temperature.", "The force constants were fitted to the forces in 114 randomly displaced supercells, without the long-range forces of Born charges, which need a gap.", "Across weak bonds the value is the least sure: in three layered crystals, other random supercells moved it by 11 to 24%, and the ratio of the best direction to the worst by up to 37%.", "The strongest bonds set the cubic forces' share, which says little of a loosely held atom.", "The carriers' medians are weighted by the heat that each mode carries, and that of the free path needn't be the product of the other two. These medians follow whichever modes still carry the heat, so more scattering can raise them.", "Branches are counted from the lowest at each wavevector.", "The phonons' mesh has 2,601 wavevectors, and a listed mode's share of the heat is that of all its equivalent wavevectors together. The modes nearest Γ also stand for the longer waves that the mesh misses, so their shares, and those of the lowest frequencies, depend on the mesh.", "Tunnelling between branches is in the conductivity, and is left out of the shares of the heat and of the medians.", "The grains' walls are taken to scatter every phonon. The values by axis within one grain include tunnelling.", "The heat capacity and the diffusivity too are the vibrations' alone.", "The supercells' electrons are smeared by 0.2 eV, which weakens any anomaly that comes from the Fermi surface.", "Wavevectors q are in the reciprocal axes of the conventional cell."], "caution": "The crystal's structure or ground state is in some doubt; see the notes after the results.", "structure": {"cell": {"a": 3.878, "c": 25.159}, "sites": [["Sr", "3a", 0, 0, 0], ["Ge", "6c", 0, 0, 0.2067], ["P", "6c", 0, 0, 0.4144]], "relaxed_in": "r²SCAN+rVV10", "starting_structure": "a calculated one from the Alexandria database"}, "values": {"conductivity_W_per_m_K": 6.0, "conductivity_by_axis_W_per_m_K": {"a": 7.2, "b": 7.2, "c": 3.6}, "isotopically_pure_conductivity_W_per_m_K": 6.3, "conductivity_in_100_nm_grains_W_per_m_K": 4.5, "conductivity_by_axis_within_one_100_nm_grain_W_per_m_K": {"a": 5.6, "b": 5.6, "c": 2.3}, "frequency_below_which_heat_is_carried_in_100_nm_grains_cm-1": {"50%": 82, "90%": 128}, "percent_of_heat_by_the_lowest_three_branches_in_100_nm_grains": 66, "lattice_thermal_diffusivity_mm2_per_s": 3.4, "isochoric_heat_capacity_MJ_per_m3_K": 1.77, "heat_carriers": {"median_free_path_nm": 27, "median_speed_km_per_s": 2.3, "median_lifetime_ps": 11, "percent_of_heat_capacity_that_carries_half_the_heat": 3.6}, "frequency_below_which_heat_is_carried_cm-1": {"50%": 74, "90%": 122}, "percent_of_heat_by_frequency_cm-1": {"0 to 20": 7, "20 to 40": 11, "40 to 60": 16, "60 to 80": 22, "80 to 100": 20, "100 to 120": 12, "120 to 140": 5, "140 to 160": 1, "over 160": 4}, "percent_of_heat_by_branch": {"1": 25, "2": 26, "3": 20, "4": 7, "5": 7, "6": 2, "7 to 15": 12}, "modes_that_carry_the_most_heat": [{"branch": 2, "at": "q = (1/17, 0, 0)", "equivalent_wavevectors": 6, "frequency_cm-1": 20, "speed_km_per_s": 3.7, "lifetime_ps": 59, "percent_of_heat": 2.5}, {"branch": 3, "at": "q = (1/17, 0, 1/3)", "equivalent_wavevectors": 6, "frequency_cm-1": 35, "speed_km_per_s": 4.7, "lifetime_ps": 33, "percent_of_heat": 1.7}, {"branch": 3, "at": "q = (0, 0, 1/3)", "equivalent_wavevectors": 2, "frequency_cm-1": 20, "speed_km_per_s": 4.4, "lifetime_ps": 95, "percent_of_heat": 1.4}, {"branch": 3, "at": "q = (1/17, 0, 0)", "equivalent_wavevectors": 6, "frequency_cm-1": 31, "speed_km_per_s": 5.5, "lifetime_ps": 15, "percent_of_heat": 1.3}, {"branch": 3, "at": "q = (1/17, 1/17, 1/3)", "equivalent_wavevectors": 12, "frequency_cm-1": 58, "speed_km_per_s": 5.0, "lifetime_ps": 11, "percent_of_heat": 1.1}, {"branch": 1, "at": "q = (0, 1/17, 1/3)", "equivalent_wavevectors": 6, "frequency_cm-1": 18, "speed_km_per_s": 2.4, "lifetime_ps": 76, "percent_of_heat": 1.1}, {"branch": 1, "at": "q = (1/17, 0, 0)", "equivalent_wavevectors": 6, "frequency_cm-1": 19, "speed_km_per_s": 3.5, "lifetime_ps": 28, "percent_of_heat": 1.0}, {"branch": 1, "at": "q = (1/17, 0, 1/3)", "equivalent_wavevectors": 6, "frequency_cm-1": 23, "speed_km_per_s": 3.7, "lifetime_ps": 29, "percent_of_heat": 1.0}], "heat_capacity_weighted_anharmonic_linewidth_percent_of_frequency": 1.4, "cubic_forces_at_classical_thermal_displacements_percent_of_harmonic": 20, "four_phonon_percent_of_heat_carrying_phonons_scattering": 12, "tunnelling_percent_of_conductivity": 2}, "ground_state": {"method": "r²SCAN+rVV10", "program": "dft", "energy_above_hull_meV_per_atom": 123, "magnetic_order": "none"}, "notes_on_the_results": {"notes": ["In r²SCAN+rVV10 the crystal has no gap, or one of under 0.1 eV. Heat that electrons carry, which is most of a good metal's, is left out, and so is their scattering of phonons. In our test, InAs, InSb and black phosphorus, whose calculated gaps are under 0.1 eV, came within 13% of their measured conductivities. Cu, TiC and θ-TaN came within 15% of the lattice's part in published calculations that have that scattering, but W was 4 times as high. Al was about 2 to 3.5 times as high as published even without it. TiN, HfN, TaC and NbC, which were checked for their high values, were 4 to 9 times as high as published lattice parts.", "The conductivity would be 15% higher without four-phonon scattering, and 2% lower in the relaxation-time approximation.", "Our own correction for the longest sound waves, which phono3py's mesh samples poorly, gives 6% of the conductivity.", "By the fitted force constants, the lowest optical mode at Γ is 76 cm⁻¹, moving the atoms mostly perpendicular to c, with 89% of its kinetic energy on Ge and 11% on P; and the lowest mode of the waves that double the cell, at q = (0, 0, 3/2), is 56 cm⁻¹, moving the atoms mostly perpendicular to c, with 54% of its kinetic energy on Ge, 31% on Sr and 15% on P. A mode can be low because its atoms are heavy, so these shares needn't show which atom is held most loosely.", "A separate calculation of its harmonic spectrum, by frozen waves, found no imaginary mode at its own wavevectors.", "The remaining notes are on the crystal's structure and ground state.", "Another structure of this formula, one built by analogy with a form of BaGe₂P₂, in space group P4_2mc, lies 103 meV per atom below the crystal.", "The ground state's bands, in r²SCAN+rVV10, touch or overlap only slightly, and that functional can close a real gap."]}, "run_times": {"this_property": ["Drawing of randomly displaced supercells: 1 s on 4 vCPUs (Intel Xeon).", "r²SCAN+rVV10 single point, 118 runs: from 7 s (20 atoms, 56 k-points) to 60 s (30 atoms, 72 k-points) on 16 vCPUs, summing to 38 min.", "phono3py and FourPhonon, phonon Boltzmann transport with three-phonon scattering and randomly sampled four-phonon processes, after a fit of force constants to given forces (5 atoms, 2,601 three-phonon q-points): 2.4 min on 16 vCPUs (AMD EPYC).", "Together these used 11 vCPU-hours."]}}